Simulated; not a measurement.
{"formula": "Ti8Ir2Ga", "space_group": "C2/m", "property": "orbital make-up of the electronic states", "method": {"name": "r²SCAN, with Löwdin's projections of the states", "program": "our DFT code", "known_error": "In our tests on 61 crystals, our DFT code and VASP agreed within 0.05 eV on a centre and 1 point on a share nine times in ten, but another choice of orbitals often changes a share by 10 to 60% of itself, and typically moves a centre by 0.1 eV, or by 0.3 for an early metal's d and 0.7 for a metal's p."}, "notes": ["Our DFT code projects the states on free atoms' orbitals, made orthogonal by Löwdin's method, and our own script averages over energy, so counts and shares are approximate.", "A shell's centre is the mean energy of the middle 80% of its filled states, over all its element's atoms, and its marks are the means around their 10% and 90% points. Its count includes its share of the bonds, so a formally empty shell has one too.", "Energies are from the Fermi level, and states are counted down to −12 eV, or −17 for Ti 3d, Ga 4s and Ga 4p. A shell may have gaps between its marks, so its centre is a mean and needn't be a level. Weight in a distant band can pull a mark far out, and the centre too.", "Densities of states are of both spins, and are converged to about 5%, except beside narrow peaks and in dips. Those at the Fermi level are averaged over about 0.1 eV, so beside a steep edge they take in its tail.", "The rest of the states lies in shells that aren't named, such as most elements' outer s, or in no orbital, as between the atoms. Most metals' empty p shells aren't projected on, so their neighbours' counts and shares take in part of that weight.", "These states are calculated without spin–orbit coupling, which would split Ir 5d.", "The remaining notes are on the crystal's structure and ground state.", "r²SCAN can give a metal moments that are too large, or that the real one lacks, and can choose the wrong order."], "values": {"filled_shells": {"Ti 3d": {"electrons_per_atom": 2.9, "centre_eV": -1.61, "lower_mark_eV": -4.1, "upper_mark_eV": -0.3}, "Ir 5d": {"electrons_per_atom": 7.9, "centre_eV": -3.68, "lower_mark_eV": -4.7, "upper_mark_eV": -2.3}, "Ga 4s": {"electrons_per_atom": 1.2, "centre_eV": -7.08, "lower_mark_eV": -8.2, "upper_mark_eV": -3.7}, "Ga 4p": {"electrons_per_atom": 2.9, "centre_eV": -2.72, "lower_mark_eV": -5.0, "upper_mark_eV": -0.8}}, "states_at_the_fermi_level_per_eV_per_atom": 0.65, "mean_states_per_eV_per_atom_in_ranges_from_the_fermi_level": {"−1.5 to 0 eV": 0.99, "−0.3 to 0 eV": 0.77, "0 to 0.3 eV": 0.71, "0 to 1.5 eV": 1.17}, "shares_at_the_fermi_level_percent": {"Ti 3d": 78, "Ir 5d": 4, "Ga 4p": 4, "the rest": 14}, "states_at_the_fermi_level_per_eV_per_atom_of_its_element": {"Ti 3d": 0.7, "Ir 5d": 0.14, "Ga 4s": 0.017, "Ga 4p": 0.26}}, "structure": {"cell": {"a": 13.23, "b": 4.389, "c": 6.934, "beta": 119.93}, "sites": [["Ti", "4i", 0.0937, 0, 0.4576], ["Ti", "4i", 0.1854, 0, 0.9265], ["Ti", "4i", 0.3593, 0, 0.8074], ["Ti", "4i", 0.445, 0, 0.2725], ["Ir", "4i", 0.2729, 0, 0.3663], ["Ga", "2a", 0, 0, 0]], "relaxed_in": "r²SCAN", "starting_structure": "a calculated one from the Alexandria database"}, "ground_state": {"method": "r²SCAN", "program": "our DFT code", "energy_above_hull_meV_per_atom": 57, "magnetic_order": "antiferromagnetic"}, "notes_on_the_results": {"notes": ["Within 1.5 eV of the Fermi level the density of states, per eV and atom and averaged over about 0.1 eV, is highest (1.46) at +1.40 eV. Within 1.5 eV of the Fermi level it is lowest (0.58) at +0.10 eV."]}, "run_times": {"this_property": ["Our DFT code, r²SCAN single point with density of states (22 atoms, 120 k-points, 900-point k-mesh for the density of states, spin-polarised): 3.4 min on 16 vCPUs (AMD EPYC)."]}}